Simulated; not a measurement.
{"formula": "Rb3Ag2NiBr9", "space_group": "P-3m1", "property": "orbital make-up of the electronic states", "method": {"name": "r²SCAN+U+rVV10 (U = 2.4 eV on Ni), with Löwdin's projections of the states", "program": "our DFT code", "known_error": "In our tests on eleven compounds of Cr to Ni, VASP's U, which acts on other orbitals than our DFT code's, gave the d states 1 to 9 points more of the valence edge, in one made the lowest empty state another band's, and moved the d states' centre up by up to 0.4 eV and the anion's p down by up to 0.6 in the five where those were compared, while another choice of orbitals often changes a share by 10 to 60% of itself."}, "notes": ["Our DFT code projects the states on free atoms' orbitals, made orthogonal by Löwdin's method, and our own script averages over energy, so counts and shares are approximate.", "A shell's centre is the mean energy of the middle 80% of its filled states, over all its element's atoms, and its marks are the means around their 10% and 90% points. Its count includes its share of the bonds, so a formally empty shell has one too.", "Energies are from the Fermi level, and states are counted down to −12 eV, or −17 for Rb 4p and Br 4p. A shell may have gaps between its marks, so its centre is a mean and needn't be a level. Weight in a distant band can pull a mark far out, and the centre too.", "The U lowers the filled states of the shell that it acts on and raises the empty ones, so these figures depend on its size.", "Densities of states are of both spins, and are converged to about 5%, except beside narrow peaks and in dips. Those at the Fermi level are averaged over about 0.1 eV, so beside a steep edge they take in its tail.", "The empty d shell of Rb isn't projected on, though those of Ca, Sr and Ba are. So the other atoms' figures take in part of that weight, and can read up to about a fifth higher than they would beside one of those three.", "The rest of the states lies in shells that aren't named, such as most elements' outer s, or in no orbital, as between the atoms. Most metals' empty p shells aren't projected on, so their neighbours' counts and shares take in part of that weight.", "These states are calculated without spin–orbit coupling, which would split Br 4p and Rb 4p.", "The remaining notes are on the crystal's structure and ground state.", "r²SCAN+U+rVV10 can choose the wrong magnetic order, or give one to a crystal that really has none."], "caution": "The crystal's structure or ground state is in some doubt; see the notes after the results.", "structure": {"cell": {"a": 7.433, "c": 9.143}, "sites": [["Rb", "1a", 0, 0, 0], ["Rb", "2d", "1/3", "2/3", 0.3379], ["Ag", "2d", "1/3", "2/3", 0.8293], ["Ni", "1b", 0, 0, 0.5], ["Br", "3e", 0.5, 0, 0], ["Br", "6i", 0.1607, 0.8393, 0.6606]], "relaxed_in": "r²SCAN+U+rVV10 (U = 2.4 eV on Ni)", "starting_structure": "a calculated one from the Alexandria database"}, "values": {"filled_shells": {"Rb 4p": {"electrons_per_atom": 6.0, "centre_eV": -9.79, "lower_mark_eV": -9.8, "upper_mark_eV": -9.7}, "Ag 4d": {"electrons_per_atom": 9.6, "centre_eV": -3.73, "lower_mark_eV": -4.9, "upper_mark_eV": -1.7}, "Ni 3d": {"electrons_per_atom": 8.3, "centre_eV": -3.89, "lower_mark_eV": -5.6, "upper_mark_eV": -1.8}, "Br 4p": {"electrons_per_atom": 5.5, "centre_eV": -2.01, "lower_mark_eV": -4.4, "upper_mark_eV": -0.8}}, "states_at_the_fermi_level_per_eV_per_atom": 0.24, "mean_states_per_eV_per_atom_in_ranges_from_the_fermi_level": {"−1.5 to 0 eV": 1.02, "−0.3 to 0 eV": 0.2, "0 to 0.3 eV": 0.28, "0 to 1.5 eV": 0.089}, "shares_at_the_fermi_level_percent": {"Br 4p": 69, "Ag 4d": 25, "Ni 3d": 3, "the rest": 3}, "states_at_the_fermi_level_per_eV_per_atom_of_its_element": {"Ag 4d": 0.46, "Ni 3d": 0.12, "Br 4p": 0.28}}, "ground_state": {"method": "r²SCAN+U+rVV10", "program": "our DFT code", "energy_above_hull_meV_per_atom": 34, "magnetic_order": "antiferromagnetic"}, "notes_on_the_results": {"notes": ["Within 1.5 eV of the Fermi level the density of states, per eV and atom and averaged over about 0.1 eV, is highest (1.95) at −1.35 eV. It stays above half of that from −2.23 to −0.58 eV, which reaches beyond those 1.5 eV. Unaveraged, it is under 0.002, as in a gap or a very light band, from about +0.47 to +1.62 eV.", "The remaining notes are on the crystal's structure and ground state.", "The electrons with a U may settle in several states, and this is the lowest that a search found in this cell.", "The ground state's Fermi level lies about 0.5 eV below a gap of about 1.2 eV, with 4 holes between them for every 30 atoms.", "The crystal comes out as a metal with its U, which suits insulators: a U favours moments, and an order of charges or orbitals that would open a gap can be missed."]}, "run_times": {"this_property": ["Our DFT code, r²SCAN+U+rVV10 single point with density of states (30 atoms, 108 k-points, 400-point k-mesh for the density of states, spin-polarised): 2.6 min on 16 vCPUs (Intel Xeon)."]}}